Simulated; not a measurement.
{"formula": "Ba3Al2ThO8", "space_group": "P-3m1", "property": "effective masses", "method": {"name": "r²SCAN without spin–orbit coupling or phonons, as the bare bands' conductivity masses, averaged over each edge's carriers at 300 K", "program": "The DFT code and BoltzTraP2 26.3.1"}, "notes": ["A carrier's mass is the harmonic mean over directions.", "The distance to the next band is the least at one k-point, among the states within 0.1 eV of the edge.", "In reality an actinide's 5f bands are much changed by spin–orbit coupling and by correlation, which are left out, so the figures for any edge that is made of them are only a rough guide.", "The remaining notes are on the crystal's structure and ground state.", "The gap in r²SCAN is typically 20 to 30% too narrow, by our tests."], "caution": "Some of these results are doubtful; see the notes after them.", "values": {"electron_mass_mₑ": 0.5, "electron_masses_by_direction_mₑ": {"in the ab plane": 0.44, "along c": 0.7}, "electron_density_of_states_mass_mₑ": 0.5, "effective_density_of_conduction_states_at_300_K_per_cm3": 8.8e+18, "conduction_bottom_at": "Γ", "distance_to_the_next_conduction_band_eV": 0.17, "hole_mass_mₑ": 5.5, "hole_masses_by_direction_mₑ": {"in the ab plane": 6.7, "along c": 4.1}, "hole_density_of_states_mass_mₑ": 8.0, "effective_density_of_valence_states_at_300_K_per_cm3": 5.7e+20, "valence_top_at": "Γ", "distance_to_the_next_valence_band_eV": 0.0}, "structure": {"cell": {"a": 5.955, "c": 7.601}, "sites": [["Ba", "1a", 0, 0, 0], ["Ba", "2d", "1/3", "2/3", 0.3149], ["Al", "2d", "1/3", "2/3", 0.7818], ["Th", "1b", 0, 0, 0.5], ["O", "2d", "1/3", "2/3", 0.007], ["O", "6i", 0.1749, 0.8251, 0.687]], "relaxed_in": "r²SCAN", "starting_structure": "a calculated one from the Alexandria database"}, "ground_state": {"method": "r²SCAN", "program": "dft", "energy_above_hull_meV_per_atom": 66, "magnetic_order": "none"}, "notes_on_the_results": {"notes": ["Two bands meet at the valence top, to within 5 meV."], "on_the_method": {"known_error": "We have no test on bands as narrow as its holes', whose masses depend strongly on the functional, and whose real carriers often hop as small polarons."}}, "run_times": {"this_property": ["r²SCAN single point with band energies (14 atoms, 48 k-points, bands at 38 k-points): 20 s on 4 vCPUs (Intel Xeon).", "r²SCAN single point with band energies, 4 runs (14 atoms, 48 k-points): from 6 s (bands at 320 k-points) to 12 s (bands at 151 k-points) on 16 vCPUs, summing to 38 s.", "BoltzTraP2, band interpolation and Boltzmann transport (14 atoms, 6 bands, 250 irreducible k-points): 3 s on 4 vCPUs (AMD EPYC).", "Together these used 12 vCPU-minutes."]}}